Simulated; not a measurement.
{"material": "A free film of monoclinic (P2₁/c) HfO2 with (111) faces, 6 layers of cations thick, at its crystal's own lattice, bare, doped with 1 × (2 Al for Hf and 1 O vacancy) in the cell", "series": ["A free film of HfO2, 6 layers of cations thick, with 4 in each, at its crystal's own lattice, doped with 1 × (2 Al for Hf and 1 O vacancy) in the cell. What changes is the phase and its face.", "A free film of monoclinic (P2₁/c) HfO2 with (111) faces, 6 layers of cations thick, at its crystal's own lattice, bare, doped with 1 × (a dopant's neutral group) in the cell. What changes is the dopant.", "A free film of a compound in the phase monoclinic (P2₁/c) with (111) faces, 6 layers of cations thick, at its crystal's own lattice, bare, doped with 1 × (2 Al for the host's cation and 1 O vacancy) in the cell. What changes is the compound."], "method": "Plane-wave PAW DFT in VASP 6.6.1, with static nuclei and a 600 eV cutoff, on a neutral periodic film of Hf22Al2O47 with 14 Å of vacuum and a dipole correction. It was cut from the crystal's r²SCAN+rVV10 structure (indexed on a cell of 5.087, 5.183 and 5.249 Å at 90.0°, 99.3° and 90.0°), with a face of 7.262 × 7.377 Å at 114.9°. Energies are on a 1×2 k-mesh that is shifted off Γ. Levels are on a 2×2 one with Γ, which can miss a band's edge, and so are HSE06's energies, as differences from r²SCAN+rVV10's. One-shot HSE06 is HSE06's energy and levels on r²SCAN+rVV10's orbitals, without self-consistency. There is no vibrational energy, substrate or electrode. The cell has 24 cation sites, 4 in each layer, so the dopants aren't dilute. At each depth the learned potential PET-MAD, with an electrostatic term of ours, searched their sites and surroundings, from the undoped film's r²SCAN+rVV10 structure. The dopants stay in the named layers of cations, or for an anion beside them, and anything that only balances their charge may lie about a layer further. The middle is only 2 layers under a face's, so it isn't the bulk. It is both central layers, which dopants may share, so the sign of the vacuum's step there can depend on which the search took. r²SCAN+rVV10 relaxed the lowest few, with every atom free and steps from PET-MAD, and the other functionals' values are single points on the lowest that keeps the phase, or failing that the lowest. For the solution energy the undoped film takes up 2 cations of corundum and gives off 2 cations of monoclinic HfO2. By our own mark, a doped film keeps its phase if the bonds of the half of its cations that lie furthest from the dopants are, as vectors, within 0.16 Å of the undoped film's on average.", "known_errors": ["r²SCAN+rVV10's segregation energies, against 4 estimated from annealed surfaces (Y in ZrO2 and Al2O3, Ca in MgO and Mg in Al2O3): 143% off on average (our mark is 50%), and 3 are too large in size; 4 of 4 have the right sign. This missed our marks. Their trends across dopants, and the solution energies, are unchecked.", "The crystals' ionisation energies in HSE06, one-shot or self-consistent, against 9 from photoemission on oxides and GaN: 7% off on average (our mark is 10%), and 3 are too large in size; the changes between them are 71% off (mark 50%), and 24 of 27 go the right way. This missed our marks.", "A search with twice the effort, from another seed, found a lower form, by over 0.05 eV a cell, in 3 of 35 of the dopants' depths that keep their phase. The largest gain was 1.05 eV a cell, or 70% of their mean solution energy.", "In PBEsol, Quantum ESPRESSO's energies for each area differ from VASP's by 1.1% on average, in 82 of our bare films.", "On average over the 348 of our bare HfO2 films that had both, one-shot HSE06 differs from self-consistent HSE06 by 0.3% in the energy for each area, +0.05 eV (+0.6%) in the ionisation energy and +0.13 eV (+2.5%) in the gap.", "Another code, our DFT code, with its own PAW files, puts the polar, antipolar and tetragonal crystals' r²SCAN+rVV10 energies over the monoclinic's within 2.1 meV per cation of VASP's, and within 3.5%.", "A dopant's own empty level may be further off. One-shot gaps are wider than self-consistent ones by 10% in TiO2, 32% in CeO2, and within 5% of them in our other compounds that had both.", "A doped film often has several nearly tied forms, and which is lowest can change the vacuum's step by 1 eV, or as much as its whole size."], "thickness_at_the_crystal's_density_nm": 1.69, "segregation_energy_eV_per_Al": {"about": "The film's energy with the dopants there, over that with them in its middle.", "in the top layer": {"r²SCAN+rVV10": -1.002, "r²SCAN": -0.965, "PBEsol": -0.831, "LDA": -0.854, "one-shot HSE06": -0.94, "methods_agree_on_the_sign": "yes"}, "in the second layer": {"r²SCAN+rVV10": -0.484, "r²SCAN": -0.503, "PBEsol": -0.416, "LDA": -0.323, "one-shot HSE06": -0.503, "methods_agree_on_the_sign": "yes"}}, "about_the_edges": "Against the vacuum beside each face. The film's own edges are its last filled and first empty levels, wherever in the film they lie.", "the_undoped_film's_own_edges_eV": {"r²SCAN+rVV10": {"top": {"ionisation_energy": 7.18, "electron_affinity": 2.7}, "bottom": {"ionisation_energy": 7.18, "electron_affinity": 2.7}, "gap": 4.48}, "one-shot HSE06": {"top": {"ionisation_energy": 7.93, "electron_affinity": 2.24}, "bottom": {"ionisation_energy": 7.93, "electron_affinity": 2.24}, "gap": 5.69}}, "about_the_sites": "Coordinations are Hoppe's effective ones, with their weighted bond lengths, and charges are Bader's. A vacancy's place is the undoped film's O site that is left over when the others are paired with the doped film's anions. Those often move so that two or more sites share the vacancy, and another of them, a few Å away, could then as well have been given.", "with_the_dopants": {"in the top layer": {"search": "PET-MAD relaxed 822 starts, of which 0 left the phase, and r²SCAN+rVV10 relaxed 3. Of PET-MAD's starts, 2 came from the forms that like dopants or hosts take. The others ended +0.07 and +0.18 eV from this one.", "r²SCAN+rVV10_change_in_the_bonds_far_from_them_A": 0.01, "that_change_in_each_layer_from_the_top_A": [0.67, 0.13, 0.03, 0.01, 0.01, 0.01], "solution_energy_eV_per_Al": {"r²SCAN+rVV10": 0.637, "r²SCAN": 0.604, "PBEsol": 0.648, "LDA": 0.721, "one-shot HSE06": 0.57, "methods_agree_on_the_sign": "yes"}, "change_from_the_undoped_film_in_the_top's_vacuum_over_the_bottom's_eV": {"r²SCAN+rVV10": 0.25, "r²SCAN": 0.25, "PBEsol": 0.23, "LDA": 0.21}, "the_film's_own_edges_eV": {"r²SCAN+rVV10": {"top": {"ionisation_energy": 7.31, "electron_affinity": 2.92}, "bottom": {"ionisation_energy": 7.06, "electron_affinity": 2.67}, "gap": 4.39}, "one-shot HSE06": {"top": {"ionisation_energy": 8.09, "electron_affinity": 2.45}, "bottom": {"ionisation_energy": 7.85, "electron_affinity": 2.2}, "gap": 5.64}}, "r²SCAN+rVV10_sites": [{"what": "Al", "depth_under_the_top_layer_A": 0.48, "coordination": 4.0, "bond_A": 1.778, "bader_charge_e": 2.47}, {"what": "Al", "depth_under_the_top_layer_A": -0.14, "distances_to_those_before_A": [3.37], "coordination": 3.9, "bond_A": 1.807, "bader_charge_e": 2.48}, {"what": "O vacancy", "depth_under_the_top_layer_A": -1.24, "distances_to_those_before_A": [2.43, 2.63]}]}, "in the second layer": {"search": "PET-MAD relaxed 908 starts, of which 0 left the phase, and r²SCAN+rVV10 relaxed 3. Of PET-MAD's starts, 3 came from the forms that like dopants or hosts take. The others ended +0.00 and +0.00 eV from this one.", "r²SCAN+rVV10_change_in_the_bonds_far_from_them_A": 0.01, "that_change_in_each_layer_from_the_top_A": [0.75, 0.52, 0.07, 0.02, 0.01, 0.0], "solution_energy_eV_per_Al": {"r²SCAN+rVV10": 1.155, "r²SCAN": 1.065, "PBEsol": 1.063, "LDA": 1.252, "one-shot HSE06": 1.008, "methods_agree_on_the_sign": "yes"}, "change_from_the_undoped_film_in_the_top's_vacuum_over_the_bottom's_eV": {"r²SCAN+rVV10": -0.18, "r²SCAN": -0.18, "PBEsol": -0.17, "LDA": -0.17}, "the_film's_own_edges_eV": {"r²SCAN+rVV10": {"top": {"ionisation_energy": 7.0, "electron_affinity": 2.5}, "bottom": {"ionisation_energy": 7.18, "electron_affinity": 2.69}, "gap": 4.49}, "one-shot HSE06": {"top": {"ionisation_energy": 7.75, "electron_affinity": 2.03}, "bottom": {"ionisation_energy": 7.93, "electron_affinity": 2.22}, "gap": 5.71}}, "r²SCAN+rVV10_sites": [{"what": "Al", "depth_under_the_top_layer_A": 3.0, "coordination": 4.7, "bond_A": 1.833, "bader_charge_e": 2.51}, {"what": "Al", "depth_under_the_top_layer_A": 2.92, "distances_to_those_before_A": [3.18], "coordination": 4.5, "bond_A": 1.852, "bader_charge_e": 2.5}, {"what": "O vacancy", "depth_under_the_top_layer_A": 0.4, "distances_to_those_before_A": [2.66, 3.87]}]}, "in the middle": {"search": "PET-MAD relaxed 801 starts, of which 3 left the phase, and r²SCAN+rVV10 relaxed 3. Of PET-MAD's starts, 5 came from the forms that like dopants or hosts take. The others ended +0.09 and +0.13 eV from this one.", "r²SCAN+rVV10_change_in_the_bonds_far_from_them_A": 0.04, "that_change_in_each_layer_from_the_top_A": [0.03, 0.06, 0.13, 0.41, 0.22, 0.04], "solution_energy_eV_per_Al": {"r²SCAN+rVV10": 1.639, "r²SCAN": 1.568, "PBEsol": 1.479, "LDA": 1.575, "one-shot HSE06": 1.511, "methods_agree_on_the_sign": "yes"}, "change_from_the_undoped_film_in_the_top's_vacuum_over_the_bottom's_eV": {"r²SCAN+rVV10": 0.48, "r²SCAN": 0.48, "PBEsol": 0.44, "LDA": 0.43}, "the_film's_own_edges_eV": {"r²SCAN+rVV10": {"top": {"ionisation_energy": 7.18, "electron_affinity": 2.97}, "bottom": {"ionisation_energy": 6.7, "electron_affinity": 2.49}, "gap": 4.21}, "one-shot HSE06": {"top": {"ionisation_energy": 7.93, "electron_affinity": 2.48}, "bottom": {"ionisation_energy": 7.45, "electron_affinity": 2.0}, "gap": 5.45}}, "r²SCAN+rVV10_sites": [{"what": "Al", "depth_under_the_top_layer_A": 8.43, "coordination": 4.9, "bond_A": 1.891, "bader_charge_e": 2.51}, {"what": "Al", "depth_under_the_top_layer_A": 8.2, "distances_to_those_before_A": [2.88], "coordination": 4.9, "bond_A": 1.876, "bader_charge_e": 2.51}, {"what": "O vacancy", "depth_under_the_top_layer_A": 9.0, "distances_to_those_before_A": [2.35, 2.29]}]}}, "r²SCAN+rVV10_structure_with_the_dopants_in_the_top_layer": {"cell_A": [[7.262, 0.0, 0.0], [-3.105, 6.691, 0.0], [0.0, 0.0, 30.3]], "fractional_positions": {"O": "0.5251 0.6964 0.7688; 0.1496 0.3260 0.7537; 0.6504 0.1864 0.7486; 0.1962 0.8748 0.7164; 0.8253 0.9848 0.7140; 0.7617 0.5586 0.7048; 0.4015 0.6246 0.6908; 0.3389 0.2555 0.6775; 0.9605 0.3367 0.6731; 0.5319 0.9950 0.6631; 0.9465 0.8468 0.6509; 0.1634 0.6698 0.6230; 0.5681 0.5188 0.6161; 0.1172 0.1708 0.6080; 0.7709 0.2698 0.6003; 0.6874 0.9035 0.5843; 0.3441 0.0097 0.5776; 0.8881 0.6512 0.5699; 0.2922 0.5020 0.5632; 0.5290 0.3320 0.5289; 0.9297 0.1751 0.5228; 0.4774 0.8247 0.5154; 0.1331 0.9288 0.5077; 0.0469 0.5609 0.4927; 0.7063 0.6675 0.4840; 0.2543 0.3189 0.4763; 0.6539 0.1598 0.4703; 0.8950 0.9926 0.4366; 0.2933 0.8340 0.4310; 0.8411 0.4823 0.4218; 0.4968 0.5895 0.4139; 0.4133 0.2247 0.3992; 0.0707 0.3286 0.3907; 0.6168 0.9738 0.3843; 0.0174 0.8172 0.3777; 0.2535 0.6543 0.3431; 0.6561 0.5030 0.3370; 0.2047 0.1412 0.3295; 0.8497 0.2414 0.3229; 0.7944 0.8834 0.3062; 0.4376 0.9880 0.3013; 0.9736 0.6115 0.2859; 0.3714 0.4770 0.2843; 0.6003 0.3055 0.2486; 0.0248 0.1793 0.2424; 0.5771 0.8014 0.2401; 0.2232 0.9046 0.2312", "Hf": "0.4391 0.4413 0.7351; 0.4889 0.8946 0.7294; 0.2639 0.9971 0.6444; 0.8148 0.0553 0.6399; 0.8400 0.5255 0.6367; 0.2817 0.4595 0.6363; 0.6145 0.6425 0.5514; 0.1739 0.7151 0.5496; 0.6434 0.1166 0.5432; 0.2069 0.1899 0.5408; 0.9763 0.3038 0.4582; 0.5409 0.3772 0.4555; 0.0063 0.7736 0.4510; 0.5713 0.8473 0.4485; 0.3402 0.9636 0.3670; 0.9022 0.0331 0.3633; 0.3650 0.4350 0.3575; 0.9346 0.5077 0.3537; 0.6900 0.6084 0.2734; 0.2850 0.7222 0.2706; 0.7472 0.0957 0.2648; 0.2837 0.1577 0.2626", "Al": "0.9075 0.2478 0.7310; 0.9326 0.8092 0.7107"}}, "run_times": ["a crystal's r²SCAN+rVV10 relaxation in VASP, with steps from PET-MAD (12 atoms): 473 s on 16 vCPUs (AMD EPYC).", "a search of the faces with the learned potential PET-MAD, 2 runs (72 atoms): 221 to 235 s each on 16 vCPUs (Intel Xeon).", "a film's r²SCAN+rVV10 relaxation in VASP, with steps from PET-MAD, 12 runs (71 to 72 atoms): 686 to 2,367 s each on 16 vCPUs (AMD EPYC, Intel Xeon).", "a search of the dopants' sites with the learned potential PET-MAD, 12 runs (71 atoms): 289 to 638 s each on 32 vCPUs (AMD EPYC, Intel Xeon).", "a search of the dopants' sites with the learned potential PET-MAD, 3 runs (71 atoms): 100 to 133 s each on 8 vCPUs (AMD EPYC).", "a film's single points in VASP, in r²SCAN+rVV10, r²SCAN, PBEsol and the LDA, with Bader's charges by critic2, 4 runs (71 to 72 atoms): 1,295 to 1,540 s each on 16 vCPUs (AMD EPYC).", "a film's one-shot HSE06 single point in VASP, after one in r²SCAN+rVV10, 4 runs (71 to 72 atoms): 1,272 to 1,487 s each on 32 vCPUs (AMD EPYC, Intel Xeon).", "a crystal's single points in VASP, in r²SCAN+rVV10, r²SCAN, PBEsol and the LDA, with Bader's charges by critic2, 2 runs (10 to 12 atoms): 283 to 330 s each on 8 vCPUs (AMD EPYC).", "a crystal's one-shot HSE06 single point in VASP, after one in r²SCAN+rVV10, 3 runs (10 to 12 atoms): 135 to 345 s each on 8 vCPUs (AMD EPYC).", "a crystal's r²SCAN+rVV10 relaxation in VASP, with steps from PET-MAD (10 atoms): 385 s on 8 vCPUs (AMD EPYC).", "a crystal's single points in VASP, in r²SCAN+rVV10, r²SCAN, PBEsol and the LDA, with Bader's charges by critic2 (12 atoms): 176 s on 16 vCPUs (AMD EPYC)."]}